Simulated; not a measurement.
{"formula": "Tl2MgSn2S6", "space_group": "C2/m", "property": "refractive index and optical absorption", "method": {"name": "r²SCAN+rVV10 by independent particles, moved to HSE06's gap, without excitons, local fields, phonons or spin–orbit coupling", "program": "dft", "known_error": "In our tests on 54 crystals with direct gaps over 1.2 eV, it missed the refractive index measured below the gap by 3% on average, while Abbe numbers were about a quarter too high, and absorption near the edge was often only half the measured."}, "notes": ["If p, d or f levels of Tl form a band edge, spin–orbit coupling mixes them, which can brighten a weak or forbidden transition, though not one that parity forbids, and can shrink the spread between polarisations.", "The onsets share the error of HSE06's gap. In our tests on 150 semiconductors to which it gave 1 to 4 eV, HSE06 missed the measured gap by 0.3 eV on average, and was up to about 1 eV too narrow in ionic ones.", "Coordinates of k are in the reciprocal axes of the conventional cell.", "The remaining notes are on the crystal's structure and ground state.", "Without spin–orbit coupling, a narrow gap in r²SCAN+rVV10 of a compound of Sb, Te, Hg or Tl can be too wide as well as too narrow."], "caution": "Some of these results are doubtful; see the notes after them.", "structure": {"cell": {"a": 6.469, "b": 11.167, "c": 7.813, "beta": 105.46}, "sites": [["Tl", "4g", 0, 0.1626, 0], ["Mg", "2c", 0, 0, 0.5], ["Sn", "4h", 0, 0.3327, 0.5], ["S", "4i", 0.2802, 0, 0.3116], ["S", "8j", 0.231, 0.1697, 0.6909]], "relaxed_in": "r²SCAN+rVV10", "starting_structure": "a guess, made by putting other elements into another crystal's structure, and relaxing or resizing it with learned potentials"}, "values": {"refractive_index_at_long_wavelengths": 2.69, "electronic_permittivity": 7.26, "refractive_index_at_589_nm": 3.07, "refractive_index_at_589_nm_by_polarisation": {"along b": 2.84, "at 4° from a": 2.92, "nearly perpendicular to the ab plane": 3.4}, "birefringence_at_long_wavelengths": 0.23, "birefringence_at_589_nm": 0.558, "abbe_number": null, "onset_of_direct_absorption_at_1_per_μm_eV": 2.19, "onset_above_band_gap_eV": 0.7, "onset_of_direct_absorption_at_10_per_μm_eV": 2.61, "direct_absorption_at_589_nm_per_μm": 0.15, "efficiency_of_an_ideal_solar_cell_0.5_μm_thick_by_direct_absorption_percent": 12.0}, "ground_state": {"method": "r²SCAN+rVV10", "program": "dft", "energy_above_hull_meV_per_atom": 0, "magnetic_order": "none"}, "notes_on_the_results": {"notes": ["Every transition is moved up by 0.42 eV, which makes the least direct gap 1.85 eV, as in HSE06. The band gap in HSE06 is 1.49 eV, and without phonons nothing is absorbed between the two.", "The transition across r²SCAN+rVV10's least direct gap, at the zone-boundary point k = (0, 0, 0.5), is forbidden or nearly so: its Kane energy 2|p|²/m is under 0.01 eV. The first transition at that point whose mean Kane energy is 1 eV or more lies 0.32 eV higher.", "Direct absorption that is under 1 per μm, but can still matter in a thick piece, begins at the least direct gap of 1.85 eV.", "Some polarisation reaches 1 per μm at 2.16 eV, and at 2.50 eV all of them do, a spread of 0.34 eV. The first polarisation lies at 32° from c and the last at 3° from a, 76° apart.", "Up to 9 eV, the mean ε₂, smoothed by 0.1 eV, has peaks of 9.0 at 4.2 eV and 10 at 5.5 eV.", "Light of 589 nm lies above the direct gap, so the index there is the real part of a complex one, which we haven't tested and which can change fast with the wavelength. The mean index rises by 0.2817 from 656 to 486 nm, for an Abbe number of 7.3, which doesn't count, since the crystal absorbs at or near those wavelengths.", "Sunlight (AM1.5G) offers 29.5 mA/cm² above the band gap of 1.49 eV, of which a film 500 nm thick on a mirror, with no reflection at its front, absorbs 11.2 by direct transitions. With only the radiative loss of a perfect absorber with that gap, a film's efficiency would be 12.0%. With so indirect a gap a real film also absorbs with a phonon's help, as silicon does, and could be far more efficient.", "Spin–orbit coupling, which is left out, narrows the least direct gap by 0.09 eV, and may move the onsets by as much."]}, "run_times": {"this_property": ["HSE06 single point with band energies (11 atoms, 63 k-points, bands at 4 k-points): 24 s on 16 vCPUs (AMD EPYC).", "r²SCAN+rVV10 single point with independent-particle optics (11 atoms, 63 k-points, 100 bands, k·p interpolation between the k-points): 35 s on 4 vCPUs (AMD EPYC).", "r²SCAN+rVV10 single point with independent-particle optics (11 atoms, 63 k-points, 1 k-point for the optics, 17 empty bands): 15 s on 4 vCPUs (AMD EPYC).", "Together these used 9.7 vCPU-minutes."]}}